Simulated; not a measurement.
{"material": "amorphous SiO₂/largely crystalline HfO₂ with an oxide layer of 75% Ti and 25% Bi", "family": "dipole layers between amorphous silica and largely crystalline hafnia", "design": {"dopant": "Ti", "codopant": "Bi", "share": 25}, "added_cations_1e14_per_cm2": {"Bi": 1.81, "Ti": 5.44}, "method": "Learned potentials made this structure. NEP89 quenched the two films, and PET-MAD relaxed them, and then, with every mass set to 25 u, melted the middle of the stack at 5000 K, held it at 3200 K for 4.5 ps, cooled it to 1400 K in 9 ps and then to 100 K, and relaxed it. r²SCAN at 500 eV (PAW, Γ point, dipole correction) then relaxed it for up to 12 steps, towards 0.12 eV/Å. Atoms tagged 0 stayed where the potentials put them, and those tagged 2 moved as one body. The undoped stacks' and crystalline oxides' values were calculated beforehand in the DFT code, with the same PAW files. A threshold shift is the vacuum step of a blank, which is the same stack with a layer of HfO₂, less this stack's.", "check_against_measurements": "This method missed its check: for six elements, differences between mean shifts were 0.32 V off, where 0.25 was allowed and predicting no change gives 0.44. That supports a large change's direction, and not its size. The other quantities are unchecked. No measured shift was compared for Bi. Measured with Ti alone, in other stacks: about +0.25 V for 1 nm of its oxide (Maeng et al., Applied Physics Letters 96, 082905, 2010).", "limits": "There is no silicon channel, gate metal or fixed charge, and the layer was put at the interface by hand. The potentials have no explicit long-range electrostatics. PET-MAD's energies favour large dipoles more than r²SCAN's do, so it probably exaggerates differences between layers. The slab's free faces can set its gap. The melt's height is fixed by an assumed volume for each oxide, which the added thickness mostly repeats.", "note": "This is one small glass. Its step scatters from glass to glass by 0.6 to 1.2 V, depending on the layer, so only the mean of many is a prediction. A state's shares are as the DFT code divides it among the atoms, and another division would give other shares.", "zero_of_the_shifts": "The blank only adds HfO₂ to HfO₂, which should shift nothing, yet its vacuum step lies 0.26 ± 0.05 V from that of the stack with no layer, for an unknown cause. So the zero of these shifts is unsure by about that much, and those from the blank were mostly more negative than the measured ones.", "threshold_shift_of_all_cells_V": {"mean": -0.28, "standard_error": 0.057, "cells": 126, "mean_from_the_stack_with_no_layer": -0.018}, "r2SCAN": {"vacuum_step_hafnia_less_silica_eV": -1.57, "slab_gap_eV": 2.623, "highest_filled_state_shares": {"O": 0.7, "Si": 0.03, "Hf": 0.0, "Ti": 0.07, "Bi": 0.2}, "lowest_empty_state_shares": {"O": 0.19, "Si": 0.0, "Hf": 0.02, "Ti": 0.78, "Bi": 0.0}, "threshold_shift_V": -0.07, "largest_force_left_eV_per_angstrom": 0.12, "dopants": {"Bi": {"effective_coordination_number": 3.5, "oxygen_bond_angstrom": 2.132, "share_of_its_oxygens_on_Si": 0.62, "share_of_its_oxygens_on_Hf": 0.0}, "Ti": {"effective_coordination_number": 3.96, "oxygen_bond_angstrom": 1.834, "share_of_its_oxygens_on_Si": 0.61, "share_of_its_oxygens_on_Hf": 0.35}}, "Si_O_Si_bridges": 37, "oxygens_on_one_Si": 21, "O_O_bonds": 0}, "HSE06_on_that_structure": {"vacuum_step_hafnia_less_silica_eV": -1.729, "slab_gap_eV": 3.643}, "structure_from_the_learned_potentials": {"cell_angstrom": [10.5, 10.5, 29.0], "elements": "O O Si O Si O Si O O O O Si O Si O O Si O O O O O O Si O O O O Si O O O Si Si Si O O Si O O Si O Si O O Si Si O O Si O Si Si O Si Si O O O O O O O O O O O Si O O Si Si O O Hf Hf O O O Hf Hf O O O O Hf Hf O Hf O Hf Hf O O O O O O O Hf Hf O O O O O O O O O Hf Hf O O O Hf Hf O O Hf O Hf O O O O Hf O Hf Hf O Hf Hf O O O O O Hf O Hf O O O O O O Ti Bi Ti O O Ti O O O Bi O Ti O Ti O O Ti O O O", "tags": "00001100111011010101000000110000100001011011001110101111010001100100101011122122111212212221211121221111211112211212122221222111222112221212122111111111111111111111111", "positions_angstrom": [[2.664, 7.051, 7.418], [5.564, 3.476, 7.89], [6.219, 0.589, 6.919], [2.446, 10.055, 8.829], [4.288, 1.023, 14.84], [3.254, 9.629, 11.489], [6.163, 3.412, 6.389], [1.375, 8.033, 5.385], [4.834, 7.19, 14.563], [6.11, 9.25, 9.911], [4.768, 0.697, 13.371], [8.824, 4.387, 7.207], [6.435, 6.683, 9.814], [4.082, 3.168, 16.606], [7.292, 1.156, 8.032], [6.924, 2.416, 12.176], [5.41, 6.345, 5.896], [3.991, 7.404, 9.605], [6.736, 7.254, 5.586], [8.497, 7.026, 12.767], [0.376, 8.959, 7.637], [8.032, 5.595, 7.887], [9.531, 3.603, 8.447], [0.558, 3.048, 8.469], [3.46, 4.846, 8.468], [6.916, 9.828, 6.185], [4.625, 10.177, 15.779], [5.301, 1.096, 10.204], [0.179, 8.973, 6.038], [4.008, 6.889, 5.201], [3.392, 2.081, 8.49], [5.607, 4.732, 5.572], [8.227, 1.441, 11.922], [7.649, 8.38, 6.377], [3.836, 6.4, 8.345], [9.908, 4.815, 6.066], [5.872, 1.86, 5.922], [8.565, 7.628, 14.263], [5.21, 6.528, 7.494], [1.108, 8.076, 10.101], [9.91, 10.297, 13.645], [7.77, 8.082, 7.987], [5.422, 7.834, 10.357], [8.96, 6.879, 10.102], [9.162, 8.438, 5.739], [3.307, 0.58, 7.867], [7.818, 6.788, 8.966], [9.743, 8.813, 14.453], [8.465, 0.281, 13.079], [0.934, 4.253, 5.961], [9.558, 2.299, 11.82], [4.21, 3.451, 8.753], [6.622, 0.378, 9.64], [10.43, 0.954, 14.661], [1.416, 8.866, 8.817], [4.748, 6.402, 13.119], [0.987, 2.714, 5.339], [4.913, 3.749, 10.27], [1.383, 4.032, 7.49], [1.86, 5.415, 5.328], [4.829, 0.07, 7.615], [1.265, 3.009, 9.844], [7.928, 0.598, 10.548], [2.594, 0.757, 6.412], [7.766, 3.491, 6.408], [2.69, 1.16, 15.251], [0.278, 0.039, 5.532], [2.464, 6.873, 5.798], [5.098, 7.504, 11.929], [0.528, 1.597, 7.721], [8.971, 6.019, 11.521], [1.073, 1.298, 6.191], [4.939, 4.163, 17.544], [2.428, 0.601, 19.415], [6.868, 3.721, 18.079], [2.472, 8.747, 23.378], [1.001, 8.75, 21.984], [0.236, 3.508, 20.093], [8.972, 8.758, 21.777], [2.474, 1.746, 23.377], [9.405, 8.743, 19.376], [1.254, 6.456, 14.986], [1.718, 9.091, 16.137], [1.326, 10.499, 23.798], [1.015, 8.755, 18.858], [2.473, 5.244, 23.375], [10.39, 3.497, 22.262], [4.776, 3.471, 20.238], [7.726, 5.249, 23.362], [3.771, 6.996, 23.748], [5.136, 6.998, 22.272], [4.272, 1.63, 19.548], [3.77, 10.497, 23.753], [2.544, 4.223, 18.916], [9.297, 8.54, 17.459], [6.254, 5.409, 19.037], [8.973, 1.748, 21.78], [3.227, 5.786, 13.145], [1.004, 5.246, 21.979], [5.134, 10.498, 22.274], [0.912, 5.332, 19.218], [5.68, 5.095, 12.898], [5.094, 10.407, 20.188], [3.832, 9.125, 18.268], [3.718, 8.752, 21.792], [10.433, 5.488, 11.835], [1.31, 3.533, 14.191], [7.634, 3.519, 20.066], [10.072, 6.788, 20.145], [6.248, 8.749, 21.978], [5.137, 3.497, 22.272], [0.547, 1.686, 19.173], [8.867, 4.945, 18.331], [6.25, 1.746, 21.985], [3.709, 1.892, 17.596], [10.391, 6.998, 22.26], [2.718, 8.613, 19.789], [9.023, 7.001, 23.73], [6.58, 10.496, 23.797], [7.725, 8.749, 23.364], [8.976, 5.25, 21.777], [8.047, 5.608, 19.98], [1.326, 3.498, 23.799], [9.021, 0.001, 23.74], [3.722, 1.745, 21.791], [7.631, 9.99, 19.413], [7.92, 1.466, 19.855], [6.231, 1.834, 18.669], [7.728, 1.747, 23.368], [10.388, 0.001, 22.265], [3.77, 3.493, 23.748], [2.667, 10.469, 17.11], [6.024, 8.709, 19.153], [6.25, 5.249, 21.978], [6.581, 3.501, 23.793], [1.328, 6.995, 23.793], [4.866, 7.265, 20.122], [9.021, 3.499, 23.733], [0.285, 7.778, 16.386], [3.722, 5.244, 21.791], [4.172, 5.256, 19.48], [1.004, 1.749, 21.983], [6.582, 7.0, 23.791], [10.14, 0.136, 20.157], [9.16, 1.892, 18.477], [7.621, 7.541, 19.68], [7.208, 8.414, 14.654], [0.91, 2.212, 15.474], [0.85, 3.398, 11.838], [4.043, 0.783, 11.644], [4.938, 2.416, 15.424], [0.451, 6.044, 17.439], [5.648, 8.522, 15.545], [2.837, 1.932, 11.789], [1.089, 1.346, 17.258], [7.842, 4.853, 11.262], [1.782, 8.387, 12.153], [9.096, 6.568, 15.4], [9.256, 4.911, 16.488], [7.663, 4.152, 16.281], [2.236, 5.096, 14.586], [2.939, 4.132, 16.022], [2.451, 6.61, 19.695], [6.262, 4.001, 11.548], [0.482, 9.986, 12.482], [10.314, 3.494, 16.24], [6.067, 8.174, 17.217]]}, "structure_after_r2SCAN": {"cell_angstrom": [10.5, 10.5, 29.0], "elements": "O O Si O Si O Si O O O O Si O Si O O Si O O O O O O Si O O O O Si O O O Si Si Si O O Si O O Si O Si O O Si Si O O Si O Si Si O Si Si O O O O O O O O O O O Si O O Si Si O O Hf Hf O O O Hf Hf O O O O Hf Hf O Hf O Hf Hf O O O O O O O Hf Hf O O O O O O O O O Hf Hf O O O Hf Hf O O Hf O Hf O O O O Hf O Hf Hf O Hf Hf O O O O O Hf O Hf O O O O O O Ti Bi Ti O O Ti O O O Bi O Ti O Ti O O Ti O O O", "tags": "00001100111011010101000000110000100001011011001110101111010001100100101011122122111212212221211121221111211112211212122221222111222112221212122111111111111111111111111", "positions_angstrom": [[2.664, 7.051, 7.418], [5.564, 3.476, 7.89], [6.219, 0.589, 6.919], [2.446, 10.055, 8.829], [4.517, 1.06, 14.744], [3.36, 9.641, 11.434], [6.163, 3.412, 6.389], [1.375, 8.033, 5.385], [5.012, 7.192, 14.548], [6.133, 9.28, 9.858], [4.954, 0.688, 13.273], [8.824, 4.387, 7.207], [6.48, 6.702, 9.822], [4.399, 3.248, 16.493], [7.292, 1.156, 8.032], [7.013, 2.45, 12.134], [5.41, 6.345, 5.896], [4.027, 7.397, 9.61], [6.736, 7.254, 5.586], [8.67, 7.023, 12.687], [0.376, 8.959, 7.637], [8.032, 5.595, 7.887], [9.531, 3.603, 8.447], [0.558, 3.048, 8.469], [3.46, 4.846, 8.468], [6.916, 9.828, 6.185], [4.849, 10.226, 15.698], [5.361, 1.147, 10.154], [0.179, 8.973, 6.038], [4.008, 6.889, 5.201], [3.392, 2.081, 8.49], [5.607, 4.732, 5.572], [8.299, 1.46, 11.868], [7.649, 8.38, 6.377], [3.836, 6.4, 8.345], [9.908, 4.815, 6.066], [5.872, 1.86, 5.922], [8.745, 7.663, 14.16], [5.21, 6.528, 7.494], [1.14, 8.075, 10.114], [10.057, 10.369, 13.556], [7.77, 8.082, 7.987], [5.464, 7.866, 10.33], [9.04, 6.89, 10.036], [9.162, 8.438, 5.739], [3.307, 0.58, 7.867], [7.847, 6.792, 8.957], [9.917, 8.863, 14.34], [8.588, 0.337, 13.051], [0.934, 4.253, 5.961], [9.628, 2.298, 11.677], [4.21, 3.451, 8.753], [6.665, 0.393, 9.607], [10.611, 1.009, 14.579], [1.392, 8.892, 8.836], [4.914, 6.446, 13.08], [0.987, 2.714, 5.339], [4.934, 3.772, 10.262], [1.383, 4.032, 7.49], [1.86, 5.415, 5.328], [4.829, 0.07, 7.615], [1.311, 2.997, 9.82], [7.961, 0.578, 10.534], [2.594, 0.757, 6.412], [7.766, 3.491, 6.408], [2.92, 1.204, 15.162], [0.278, 0.039, 5.532], [2.464, 6.873, 5.798], [5.204, 7.575, 11.921], [0.528, 1.597, 7.721], [9.083, 6.002, 11.431], [1.073, 1.298, 6.191], [5.298, 4.227, 17.407], [2.732, 0.811, 19.366], [7.21, 3.818, 17.985], [2.808, 8.909, 23.288], [1.338, 8.912, 21.895], [0.59, 3.678, 19.993], [9.308, 8.92, 21.688], [2.81, 1.908, 23.288], [9.746, 8.889, 19.279], [1.405, 6.483, 14.802], [1.99, 9.128, 16.056], [1.662, 10.661, 23.709], [1.352, 8.998, 18.889], [2.809, 5.406, 23.286], [10.726, 3.659, 22.173], [5.097, 3.618, 20.144], [8.062, 5.411, 23.272], [4.107, 7.158, 23.658], [5.472, 7.16, 22.183], [4.597, 1.778, 19.443], [4.106, 10.659, 23.663], [2.898, 4.394, 18.769], [9.654, 8.632, 17.376], [6.574, 5.533, 18.927], [9.309, 1.91, 21.69], [3.393, 5.839, 13.057], [1.341, 5.408, 21.89], [5.47, 10.66, 22.185], [1.272, 5.5, 19.103], [5.844, 5.143, 12.85], [5.414, 10.547, 20.098], [4.133, 9.278, 18.201], [4.054, 8.914, 21.702], [10.534, 5.429, 11.714], [1.598, 3.539, 14.124], [7.956, 3.658, 19.98], [10.409, 6.93, 20.04], [6.584, 8.911, 21.889], [5.473, 3.659, 22.182], [0.869, 1.846, 19.069], [9.143, 5.093, 18.19], [6.586, 1.908, 21.896], [4.003, 1.986, 17.488], [10.727, 7.16, 22.171], [3.06, 8.765, 19.748], [9.359, 7.163, 23.641], [6.916, 10.658, 23.707], [8.061, 8.911, 23.274], [9.312, 5.412, 21.688], [8.373, 5.74, 19.87], [1.662, 3.66, 23.709], [9.357, 0.163, 23.651], [4.058, 1.907, 21.702], [7.96, 10.127, 19.271], [8.279, 1.588, 19.77], [6.567, 1.957, 18.593], [8.064, 1.909, 23.278], [10.724, 0.163, 22.175], [4.106, 3.655, 23.658], [2.929, 10.52, 17.03], [6.358, 8.845, 19.051], [6.586, 5.411, 21.888], [6.917, 3.663, 23.704], [1.664, 7.157, 23.704], [5.212, 7.418, 20.044], [9.357, 3.661, 23.644], [0.53, 7.83, 16.19], [4.058, 5.406, 21.702], [4.519, 5.402, 19.38], [1.34, 1.911, 21.893], [6.918, 7.162, 23.702], [10.405, 0.341, 20.067], [9.468, 2.086, 18.379], [7.945, 7.678, 19.59], [7.382, 8.451, 14.532], [1.163, 2.229, 15.396], [0.921, 3.361, 11.807], [4.136, 0.8, 11.596], [5.188, 2.454, 15.289], [0.783, 6.187, 17.331], [5.854, 8.557, 15.471], [2.936, 1.957, 11.806], [1.357, 1.394, 17.169], [7.932, 4.86, 11.166], [1.885, 8.424, 12.129], [9.282, 6.631, 15.312], [9.548, 4.958, 16.369], [8.008, 4.129, 16.157], [2.459, 5.126, 14.502], [3.268, 4.237, 15.917], [2.793, 6.77, 19.608], [6.348, 4.024, 11.485], [0.606, 10.062, 12.376], [10.694, 3.592, 16.22], [6.33, 8.237, 17.131]]}, "run_times": ["melt and quench of 2 cells with the learned potential PET-MAD, 64 runs (167 atoms): 2,158 to 6,281 s each on 4 vCPUs (AMD EPYC, Intel Xeon).", "r²SCAN relaxation, 128 runs (167 atoms): 103 to 1,185 s each on 16 vCPUs (AMD EPYC, Intel Xeon).", "HSE06 single point, 4 runs (167 atoms): 488 to 725 s each on 16 vCPUs (AMD EPYC, Intel Xeon)."]}